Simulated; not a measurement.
{"formula": "Y7Ge3N2", "space_group": "Cmmm", "property": "relaxed structure and formation energy", "method": {"name": "r²SCAN", "program": "dft", "known_error": "On alloys and other crystals with few anions or none in our tests, it missed measured formation enthalpies by 0.05 eV per atom and volumes by 1.5% on average. Its competing phases and elements may have used any of our builds. Put on one zero, their energies agreed within 0.13 meV per atom in nine of ten, but about one magnetic run in fifty ended in another state."}, "notes": ["A learned potential took the relaxation's first steps, and DFT finished it. No distortion of lower symmetry was looked for, except any that an order of spins or orbitals brings, so the crystal may be unstable against one.", "The hull is built from a list of measured and predicted phases of these elements, in the same method. Most of those were relaxed by a learned potential and then loosely by DFT, which in a few left the potential's cell as it was.", "In our tests the cohesive energies of 22 transition metals missed by 0.4 eV per atom on average, and a compound carries its elements' errors in proportion.", "The states at the Fermi level are averaged over about 0.1 eV.", "A label such as Y1 counts that element's sites, in the structure's order.", "The formation energy is relative to hcp Y (ferromagnetic in r²SCAN, unlike the real metal; the moments lower that metal by about 40 meV per Y atom), diamond Ge and N₂ molecules.", "Our list of phases has no other structure of this formula, so none was compared."], "structure": {"cell": {"a": 4.718, "b": 23.901, "c": 4.578}, "sites": [["Y", "2a", 0, 0, 0], ["Y", "4i", 0, 0.2014, 0], ["Y", "4i", 0, 0.3978, 0], ["Y", "4j", 0, 0.0975, 0.5], ["Ge", "2c", 0.5, 0, 0.5], ["Ge", "4j", 0, 0.3137, 0.5], ["N", "4i", 0, 0.1006, 0]], "relaxed_in": "r²SCAN", "before_relaxation": {"source": "a calculated one from the Alexandria database", "space_group": "Cmmm", "cell": {"a": 4.743, "b": 23.934, "c": 4.61}, "sites": [["Y", "2a", 0, 0, 0], ["Y", "4i", 0, 0.2014, 0], ["Y", "4i", 0, 0.398, 0], ["Y", "4j", 0, 0.0977, 0.5], ["Ge", "2c", 0.5, 0, 0.5], ["Ge", "4j", 0, 0.3124, 0.5], ["N", "4i", 0, 0.1009, 0]]}}, "values": {"formation_energy_eV_per_atom": -1.051, "energy_above_hull_meV_per_atom": 220, "cohesive_energy_eV_per_atom": 5.22, "band_gap_eV": 0.0, "states_at_fermi_level_per_eV_per_atom": 0.47, "unenhanced_sommerfeld_coefficient_mJ_per_K2_per_mol_of_atoms": 1.11, "density_g_per_cm3": 5.59, "volume_Å3_per_atom": 21.51, "magnetic_order": "none", "dimensions_of_bonding": 3, "is_polar": false, "nearest_neighbours_Å": {"Y–N": 2.29, "Y–Ge": 3.05}, "neighbours": {"Y1, Y3 and Y4": "2 N at 2.29 to 2.40 Å (176 to 180° apart), 8 Y at 3.27 to 3.40 Å and 4 Ge at 3.05 to 3.35 Å", "Y2": "1 N at 2.41 Å, 6 Ge (4 at 3.31 and 2 at 3.53 Å) and 6 Y (2 at 3.31, 2 at 3.35 and 2 at 3.38 Å)", "Ge1": "12 Y (4 at 3.29, 4 at 3.32 and 4 at 3.35 Å) [cuboctahedron]", "Ge2": "10 Y at 3.05 to 3.53 Å", "N": "6 Y at 2.29 to 2.41 Å [NY₆ octahedron]"}, "shortest_distances_of_other_pairs_Å": {"Ge–Ge": 3.85}, "lowest_mixture_of_other_formulas": [{"formula": "Y5Ge3", "space_group": "P6_3/mcm", "share_of_atoms": 0.667, "formation_energy_eV_per_atom": -0.927, "structure_is_from": "the Materials Project"}, {"formula": "YN", "space_group": "Fm-3m", "share_of_atoms": 0.333, "formation_energy_eV_per_atom": -1.959, "structure_is_from": "the Materials Project"}], "energy_above_that_mixture_meV_per_atom": 220}, "notes_on_the_results": {"notes": ["No lower state came from starting with parallel or opposed spins. The first, coarse run had moments, which died in the relaxation."]}, "run_times": {"relaxation_and_ground_state": ["The learned potential PET-MAD, first guess at the structure, which DFT may not use (12 atoms): 12 s on 4 vCPUs (AMD EPYC).", "r²SCAN single point, 7 runs (12 atoms): from 14 s (128 k-points, light settings) to 39 s (128 k-points, spin-polarised, light settings) on 4 vCPUs (Intel Xeon), summing to 2.9 min.", "r²SCAN single point, 5 runs: from 11 s (12 atoms, 432 k-points) to 31 s (24 atoms, 80 k-points, spin-polarised, light settings) on 16 vCPUs, summing to 1.9 min.", "r²SCAN relaxation, 2 runs (12 atoms, 144 k-points, spin-polarised, 7 steps): 34 s each on 16 vCPUs.", "r²SCAN single point with band energies (12 atoms, 243 k-points, bands at 152 k-points): 9 s on 16 vCPUs (AMD EPYC).", "Together these used 64 vCPU-minutes."]}}